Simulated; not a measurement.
{"defect": "interstitial H", "place": "8.7 Å from the electrode's outer plane at interface 1, in the amorphous Al₂O₃", "stack": "amorphous Al₂O₃ between Pt(111) electrodes", "series": ["Interstitial H, in a stack of amorphous Al₂O₃ between Pt(111) electrodes, by its depth", "Interstitials in the middle of the oxide, in a stack of amorphous Al₂O₃ between Pt(111) electrodes, by the element", "Interstitial H in the middle of the oxide, for amorphous Al₂O₃ between electrodes, by the electrode"], "model": "The clean cell has 220 atoms and an area of 101 Å², with sides of 10.0 and 10.0 Å. It repeats the electrode and the oxide with no vacuum, so it's a shorted capacitor with two interfaces, whose outer planes of metal are 18.4 Å apart. The electrode is 5 atomic planes of fcc Pt(111). It has r²SCAN's lattice. The oxide has its exact formula, with no further oxygen for the electrode. So thin a glass lies partly in layers along the electrodes. In r²SCAN this glass's bands lie about 0.5 eV lower in its middle than near its faces, which a charged defect feels, and which the given edges average out. The learned potential PET-MAD melted the oxide and cooled it over 19 ps to its bulk's density, with springs that kept the electrode whole and the layers from mixing. r²SCAN took the lowest of 3 such stacks, tried 14 local disturbances on it (none of the last round lowered it by over 0.06 eV), and relaxed its atoms and period. It is one model, and a real interface has many structures. A barrier comes from a straight line through the oxide's inner potentials, extended towards the metal, though in a glass they can bend. ", "method": "Plane-wave PAW DFT in our DFT code, with waves that fade out about a cutoff of 510 eV and end at 561, a shifted 2×2×1 k-mesh and 0.2 eV of Gaussian smearing, extrapolated to none. The meta-GGA r²SCAN and the screened hybrid HSE06 each relaxed all the atoms, and the meta-GGA LAK is a single point on r²SCAN's structures. Each functional's last run had a search for lower electronic states, and a free spin unless a note says otherwise. A hybrid gives the oxide the widest gap of these, and is the least suited to the metal. The learned potential PET-MAD relaxed 26 starts at this site. r²SCAN relaxed 3 of the resulting forms, and then the lowest with its ions moved as for a higher and a lower charge. HSE06 began from r²SCAN's lowest, from any near rival of another charge, and with those moves if a level lay near the Fermi level. Before r²SCAN's lowest form was chosen, another learned potential relaxed 64 distortions of the best so far, and r²SCAN relaxed 3 of the new forms that it gave. The lattice is the clean stack's. Every formation energy includes r²SCAN's step to a 4×4×1 mesh, which is −0.00 eV. The oxide's band edges are its bulk's in the same functional, lined up by the potential at its inner atoms. A glass's lie in the tails of its bands. The cell is neutral, so any charge on the defect comes from the electrodes, whose Fermi level sets it. Every value is for this cell's 9.9 × 10¹³ defects per cm², with no correction to a lone defect. Inside the oxide that density favours smaller charges, lowers a positive defect's levels and raises a negative one's. No value has vibrations or temperature.", "known_errors": "Against 10 measured barriers for electrons, in stacks with stoichiometric interfaces, HSE06 was 1.34 eV off on average (42% of their size), mostly too low. That failed our check, as it did no better between like cases than predicting no change. Against 8 measured barriers for electrons, in stacks with oxidised interfaces, HSE06 was 0.80 eV off on average (25% of their size), mostly too low. That failed our check, as it did no better between like cases than predicting no change. A defect's shift of the barrier had the measured sign in 9 of 9 cases in HSE06, as a median over sites, though 7 of those medians were under 0.1 eV. No formation energy or size of a shift was checked. Where this model's barriers differ from a real gate's, a defect inside the oxide can take another charge there, and its energy differs by about its charge times that. In r²SCAN, doubling the cell's area (at one k-point) lowered the formation energies of charged defects inside the oxide by 0.07 to 0.21 eV in HfO₂ (four cases, averaging 3.5% of their mean size) and by 0.4 to 0.5 eV in SiO₂ (three, 23%). It moved two in amorphous Al₂O₃ by −0.1 and +0.7 eV, the second of which had rebuilt the small cell's glass, and two at an interface by up to 0.06 eV. A harder search, from other random starts, agreed within 0.02 eV in 22 of 23 sampled cases, and lowered one O vacancy in a glass by 1.4 eV (23%). Both used only PET-MAD. Further starts from another learned potential lowered 5 of 50 cases by over 0.1 eV, by a median of 0.4 eV (19%) and up to 4.8, and the method says whether this case had those. No search annealed, so a lower form can still be missed, above all in a glass.", "notes": ["In HSE06 and r²SCAN the bonding also changed over 5 Å from the defect (Al131–O201 and Al84–O201), which is particular to this model, and the bands' shifts include that dipole.", "By a continuum model that is good to about a factor of two, with a charge of +1 its periodic copies raise the formation energy by roughly 0.1 eV, against a lone defect's between the same electrodes.", "With a free spin HSE06 makes a false magnet of this electrode (0.50 μB on its average atom), so its values here have no spin.", "With a free spin LAK makes a false magnet of this electrode (0.47 μB on its average atom), so its values here have no spin.", "Only places within 3 to 4 Å of one void were tried, and in a glass a search from 1 Å away has ended half an eV apart."], "conventions": "A formation energy exchanges atoms with H₂ molecules. Edges and peaks count from the Fermi level, and the near atoms' places from the defect, with z rising through the oxide from interface 1 to 2. The barrier runs from the Fermi level to the oxide's conduction edge, and HSE06's is for its own relaxed stack. The bands' shift fades towards a far electrode because the two are shorted. A peak is one in the density of Kohn–Sham states on the oxide's atoms near the defect, between −5 and +2.8 eV, and isn't a charge transition level. An orbital of both spins that lay wholly on those atoms would count as two states. The defect's charge state counts from the clean site, and is inferred from the count of electrons, the spin and the electrode's gain of Bader electrons, where those agree. Other charge states are given if they were found within 0.7 eV in r²SCAN, or 0.35 in HSE06. The electrode's gain is a tenth to four fifths of the charge, since the oxide's polarisation offsets part of it, and its outer layer can take part.", "formation_energy_eV": {"HSE06": 0.26, "LAK": 0.31, "r²SCAN": 0.32}, "inferred_charge_state": {"HSE06": "+1", "LAK": "+1", "r²SCAN": "+1"}, "electron_barrier_of_the_clean_interface_eV": {"HSE06": 2.93, "LAK": 2.68, "r²SCAN": 2.67}, "agreement_of_the_functionals": {"formation_energy": "the same sign in all, with a spread of 0.06 eV, or 20% of its mean size"}, "relaxed_structure": {"HSE06": {"bonds_angstrom": {"H221": {"O193": 0.98}}, "new_bonds_between_host_atoms_angstrom": {"Al93–O186": 1.86, "Al104–O118": 2.07, "O109–Al169": 1.91, "O113–Al200": 1.96, "Al131–O201": 2.08}, "broken_bonds_angstrom": {"Al84–O201": 2.41, "Al93–O218": 2.46, "Al104–O113": 3.05, "Al143–O168": 2.75, "Al169–O193": 3.21}, "largest_move_of_a_host_atom_angstrom": {"within 5 Å": 0.92, "beyond": 0.5}, "near_atoms_angstrom": {"H221": [0.0, 0.0, 0.0], "O193": [0.03, -0.78, -0.6], "O218": [0.67, 1.38, 0.83], "Al195": [1.01, -0.01, -2.04], "O79": [0.19, 1.65, -1.85], "O140": [-0.99, -0.45, 2.25], "Al143": [-1.21, -2.06, -0.89], "Al81": [-0.3, 1.19, 2.24], "O98": [2.46, 0.19, -0.83], "Al136": [0.75, 2.51, -0.46], "Al190": [0.07, -1.97, 1.89], "O185": [1.56, -0.81, 2.12], "Al93": [2.69, -0.03, 0.92], "O220": [-1.46, -2.48, 0.84], "O117": [-0.44, -0.3, -3.14], "Al206": [-1.18, 1.27, -2.9], "O108": [-3.27, 0.4, 0.76]}}, "r²SCAN": {"bonds_angstrom": {"H221": {"O193": 0.99}}, "new_bonds_between_host_atoms_angstrom": {"Al104–O118": 2.04, "O109–Al169": 1.9, "O113–Al200": 1.95, "Al131–O201": 2.09}, "broken_bonds_angstrom": {"Al84–O201": 2.45, "Al93–O218": 2.46, "Al104–O113": 3.03, "Al143–O168": 2.76, "Al169–O193": 3.2}, "largest_move_of_a_host_atom_angstrom": {"within 5 Å": 0.95, "beyond": 0.54}}}, "other_minima_without_the_electronic_search": {"HSE06": [{"eV_higher": 0.24, "bonded_to": "one O"}], "r²SCAN": [{"eV_higher": 0.09, "bonded_to": "one O"}, {"eV_higher": 0.23, "bonded_to": "one O"}, {"eV_higher": 0.32, "bonded_to": "one O"}, {"eV_higher": 1.73, "bonded_to": "two Al"}]}, "electrons": {"HSE06": {"oxide_edges_nearest_the_defect_in_the_clean_stack_eV": {"valence": -2.74, "conduction": 2.7}, "those_edges_as_the_layer_of_defects_shifts_them_eV": {"valence": -3.24, "conduction": 2.2}, "peaks_that_it_adds_in_that_gap": "none found", "bader_electrons_gained_by_the_electrode": 0.54, "bader_charges": {"H221": 0.64, "O193": -1.55}, "their_changes_from_the_clean_stack": {"O193": 0.17}, "shift_of_the_oxide's_bands_eV_by_distance_from_that_interface": {"4 Å": -0.23, "6 Å": -0.37, "9 Å": -0.52, "12 Å": -0.29, "15 Å": -0.17}}, "LAK": {"oxide_edges_nearest_the_defect_in_the_clean_stack_eV": {"valence": -2.06, "conduction": 2.43}, "those_edges_as_the_layer_of_defects_shifts_them_eV": {"valence": -2.49, "conduction": 1.99}, "peaks_that_it_adds_in_that_gap": "none found", "bader_electrons_gained_by_the_electrode": 0.55, "bader_charges": {"H221": 0.63, "O193": -1.55}, "their_changes_from_the_clean_stack": {"O193": 0.18}, "shift_of_the_oxide's_bands_eV_by_distance_from_that_interface": {"4 Å": -0.25, "6 Å": -0.35, "9 Å": -0.43, "12 Å": -0.31, "15 Å": -0.14}}, "r²SCAN": {"oxide_edges_nearest_the_defect_in_the_clean_stack_eV": {"valence": -1.96, "conduction": 2.42}, "those_edges_as_the_layer_of_defects_shifts_them_eV": {"valence": -2.39, "conduction": 1.99}, "peaks_that_it_adds_in_that_gap": "none found", "bader_electrons_gained_by_the_electrode": 0.53, "bader_charges": {"H221": 0.63, "O193": -1.55}, "their_changes_from_the_clean_stack": {"O193": 0.18}, "spin_on_the_near_atoms_muB": 0.0, "shift_of_the_oxide's_bands_eV_by_distance_from_that_interface": {"4 Å": -0.24, "6 Å": -0.35, "9 Å": -0.43, "12 Å": -0.31, "15 Å": -0.14}}}, "in_a_second_code": {"about": "r²SCAN single points in VASP at 600 eV, on the same structures and 2×2×1 mesh, with and without spin, and with its own molecules' energies and our DFT code's step to the denser mesh.", "formation_energy_eV": 0.34}, "run_times": ["search of the defect's forms with the learned potential PET-MAD (221 atoms): 552 s on 16 vCPUs (AMD EPYC).", "relaxation with r²SCAN in our DFT code, 9 runs (220 to 221 atoms): 62 to 1,650 s each on 16 vCPUs (AMD EPYC, AMD EPYC 9755, Intel Xeon, Intel Xeon 6975P-C, Intel Xeon Platinum 8259CL).", "single point with r²SCAN in our DFT code (220 atoms): 952 s on 16 vCPUs (AMD EPYC).", "relaxations with a learned potential, and not DFT (221 atoms): 11 s on one shared H100.", "single point with r²SCAN in our DFT code, 3 runs (221 atoms): 12 to 40 s each on one H100.", "single point with r²SCAN in our DFT code (220 atoms): 96 s on 32 vCPUs (AMD EPYC).", "relaxation with r²SCAN in our DFT code (220 atoms): 14 s on one H100.", "single point with HSE06 in our DFT code, 2 runs (220 atoms): 48 to 254 s each on one H200.", "relaxation with HSE06 in our DFT code, 4 runs (220 to 221 atoms): 21 to 38 s each on one H100.", "single point with HSE06 in our DFT code, 3 runs (220 to 221 atoms): 47 to 48 s each on one H100.", "single point with LAK in our DFT code, 2 runs (220 atoms): 263 to 2,318 s each on 16 vCPUs (AMD EPYC).", "single point with LAK in our DFT code, 2 runs (221 atoms): 18 to 19 s each on one H100."]}